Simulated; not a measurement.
{"formula": "BaZrN2", "space_group": "P4/nmm", "property": "Raman spectrum", "method": {"name": "harmonic modes at Γ, from force constants, Born charges and Raman tensors by perturbation theory in r²SCAN, with Placzek's formula for a powder's areas at 532 nm and 300 K, off resonance", "program": "The DFT code, with our own scripts for the modes, their symmetries and their areas", "known_error": "In our tests on 40 insulators, half of 110 measured Raman lines were met within 1.4%, and nine in ten within 7%; the line of largest area was the one that is measured strongest in 8 of 10 crystals (whose spectra we took from memory), and no efficiency was set against a measured one."}, "notes": ["Strongest means of largest area. Widths aren't calculated, and a narrow line may stand taller.", "Only a few kinds of bond are examined in naming a mode's motion, so it may also stretch others.", "The remaining notes are on the crystal's structure and ground state.", "The gap in r²SCAN is typically 20 to 30% too narrow, by our tests."], "caution": "Some of these results are doubtful; see the notes after them.", "structure": {"origin_choice": 2, "cell": {"a": 4.17, "c": 8.404}, "sites": [["Ba", "2c", 0.25, 0.25, 0.3481], ["Zr", "2c", 0.25, 0.25, 0.9124], ["N", "2a", 0.75, 0.25, 0], ["N", "2c", 0.25, 0.25, 0.6755]], "relaxed_in": "r²SCAN", "starting_structure": "a calculated one from the Materials Project"}, "values": {"lines_allowed_by_symmetry": 8, "strongest_line_cm-1": 713, "strongest_line_percent_of_area": 29, "strongest_line_efficiency_1e-9_per_cm_per_sr": 840, "total_efficiency_1e-9_per_cm_per_sr": 2900, "lines": [{"frequency_cm-1": 80, "symmetry": "Eg", "area_percent_of_strongest": 23, "kinetic_energy_and_motion": "Ba 99%"}, {"frequency_cm-1": 116, "symmetry": "A1g", "area_percent_of_strongest": 20, "kinetic_energy_and_motion": "Ba 100%"}, {"frequency_cm-1": 168, "symmetry": "Eg", "area_percent_of_strongest": 1, "kinetic_energy_and_motion": "N 68%, Zr 31%"}, {"frequency_cm-1": 231, "symmetry": "A1g", "area_percent_of_strongest": 32, "kinetic_energy_and_motion": "Zr 89%"}, {"frequency_cm-1": 268, "symmetry": "Eg", "area_percent_of_strongest": 53, "kinetic_energy_and_motion": "Zr 67%, N 32%"}, {"frequency_cm-1": 321, "symmetry": "B1g", "area_percent_of_strongest": 36, "kinetic_energy_and_motion": "N 100%"}, {"frequency_cm-1": 576, "symmetry": "Eg", "area_percent_of_strongest": 80, "kinetic_energy_and_motion": "N 99%; stretches Zr–N"}, {"frequency_cm-1": 713, "symmetry": "A1g", "area_percent_of_strongest": 100, "kinetic_energy_and_motion": "N 88%; stretches Zr–N"}], "optical_modes_by_where_symmetry_allows_them": {"Raman": "3A1g + B1g + 4Eg", "infrared": "3A2u + 3Eu"}, "mean_electronic_permittivity": 6.76}, "ground_state": {"method": "r²SCAN", "program": "dft", "energy_above_hull_meV_per_atom": 0, "magnetic_order": "none"}, "notes_on_the_results": {"notes": ["The line at 576 cm⁻¹ is 80% as strong as the strongest, so the calculation's error could make them change places.", "In the vibration at 713 cm⁻¹, with the largest move of an atom taken as 0.1 Å, the first-order changes of length include 0.00 to +0.11 Å for Zr–N (1.99 to 2.21 Å long, and changing most at 1.99) and −0.10 to −0.01 Å for Ba–N (2.75 to 2.96 Å long, and changing most at 2.75).", "For the three strongest lines, the sites with at least 15% of the kinetic energy are: N2 (88%) in the A1g line at 713 cm⁻¹; N1 (99%) in the Eg line at 576 cm⁻¹; Zr (67%) and N2 (32%) in the Eg line at 268 cm⁻¹. An element's sites are numbered in the structure's order.", "With a least direct gap of only 1.47 eV in r²SCAN, the Raman strengths are rough, and in our test a gap of 1.2 eV gave ZnO the wrong strongest line. They grow fast as a gap narrows, so any error in the gap shows in them, and a laser of 2.33 eV that is near the real gap, or above it, gives other strengths, by resonance.", "A separate calculation of its harmonic spectrum, by frozen waves, found no imaginary mode at its own wavevectors.", "The remaining notes are on the crystal's structure and ground state.", "Learned potentials relaxed some other structures of this formula and put them higher, and DFT didn't calculate them, so one may still be lower."]}, "run_times": {"this_property": ["r²SCAN DFPT Γ-point phonons, permittivity and Born charges with their ground state (8 atoms, 144 k-points, further k-points of its own for the field's response): 68 s on 4 vCPUs (Intel Xeon 6975P-C).", "r²SCAN DFPT Raman tensors and χ⁽²⁾ with their ground state (8 atoms, 108 k-points, 500-point k-mesh for the density and further k-points of its own for the field's response): 78 s on 16 vCPUs (AMD EPYC).", "Together these used 25 vCPU-minutes."]}}